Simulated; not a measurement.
{"formula": "NaInSiS4", "space_group": "Cmcm", "property": "effective masses", "method": {"name": "r²SCAN without spin–orbit coupling or phonons, as the bare bands' conductivity masses, averaged over each edge's carriers at 300 K", "program": "The DFT code and BoltzTraP2 26.3.1", "known_error": "In our tests against HSE06 with spin–orbit coupling, r²SCAN's mean masses were 8% off for the electrons of 12 semiconductors and 13% off for the holes of nine, which were mostly too light."}, "notes": ["A carrier's mass is the harmonic mean over directions.", "The distance to the next band is the least at one k-point, among the states within 0.1 eV of the edge.", "Coordinates of k are in the reciprocal axes of the conventional cell.", "The remaining notes are on the crystal's structure and ground state.", "The gap in r²SCAN is typically 20 to 30% too narrow, by our tests."], "values": {"electron_mass_mₑ": 0.34, "electron_masses_by_direction_mₑ": {"along c": 0.17, "along b": 0.69, "along a": 0.79}, "electron_density_of_states_mass_mₑ": 0.43, "effective_density_of_conduction_states_at_300_K_per_cm3": 7e+18, "conduction_bottom_at": "Γ", "distance_to_the_next_conduction_band_eV": 0.5, "hole_mass_mₑ": 1.6, "hole_masses_by_direction_mₑ": {"along c": 0.9, "along a": 1.8, "along b": 6.6}, "hole_density_of_states_mass_mₑ": 2.0, "effective_density_of_valence_states_at_300_K_per_cm3": 7.2e+19, "valence_top_at": "zone-boundary point k = (0, 1, 0)", "distance_to_the_next_valence_band_eV": 0.22}, "structure": {"cell": {"a": 7.678, "b": 11.655, "c": 7.387}, "sites": [["Na", "4a", 0, 0, 0], ["In", "4c", 0, 0.3648, 0.25], ["Si", "4c", 0, 0.6386, 0.25], ["S", "8f", 0, 0.246, 0.5266], ["S", "8g", 0.2181, 0.524, 0.25]], "relaxed_in": "r²SCAN", "starting_structure": "a calculated one from the Alexandria database"}, "ground_state": {"method": "r²SCAN", "program": "dft", "energy_above_hull_meV_per_atom": 32, "magnetic_order": "none"}, "run_times": {"this_property": ["r²SCAN single point with band energies (14 atoms, 36 k-points, bands at 39 k-points): 18 s on 4 vCPUs (Intel Xeon).", "r²SCAN single point with band energies, 5 runs (14 atoms, 36 k-points): from 7 s to 26 s (both of those: bands at 320 k-points) on 16 vCPUs, summing to 85 s.", "BoltzTraP2, band interpolation and Boltzmann transport (14 atoms, 4 bands, 681 irreducible k-points): 14 s on 4 vCPUs (AMD EPYC).", "Together these used 25 vCPU-minutes."]}}